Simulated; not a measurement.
{"formula": "RbAg2PSe4", "space_group": "I222", "property": "relaxed structure and formation energy", "method": {"name": "r²SCAN+rVV10", "program": "dft"}, "notes": ["A learned potential took the relaxation's first steps, and DFT finished it. No distortion of lower symmetry was looked for, except any that an order of spins or orbitals brings, so the crystal may be unstable against one.", "The hull is built from a list of measured and predicted phases of these elements, in the same method. Most of those were relaxed by a learned potential and then loosely by DFT, which in a few left the potential's cell as it was.", "In our tests the cohesive energies of 22 transition metals missed by 0.4 eV per atom on average, and a compound carries its elements' errors in proportion.", "The formation energy is relative to bcc Rb, fcc Ag, black P (measured enthalpies usually start from red P or else from white P, which lies higher) and trigonal Se.", "Our list of phases has no other structure of this formula, so none was compared.", "r²SCAN+rVV10 puts Cu's and Ag's filled d levels too high, so such a compound's gap is typically 0.6 to 1.1 eV too narrow, and can close."], "structure": {"cell": {"a": 6.875, "b": 7.267, "c": 8.43}, "sites": [["Rb", "2a", 0, 0, 0], ["Ag", "4j", 0, 0.5, 0.187], ["P", "2c", 0, 0, 0.5], ["Se", "8k", 0.1837, 0.1841, 0.3524]], "relaxed_in": "r²SCAN+rVV10", "before_relaxation": {"source": "a calculated one from the Alexandria database", "space_group": "I222", "cell": {"a": 6.807, "b": 7.719, "c": 8.823}, "sites": [["Rb", "2a", 0, 0, 0], ["Ag", "4j", 0, 0.5, 0.1752], ["P", "2c", 0, 0, 0.5], ["Se", "8k", 0.1835, 0.1757, 0.3541]]}}, "values": {"formation_energy_eV_per_atom": -0.458, "energy_above_hull_meV_per_atom": 13, "cohesive_energy_eV_per_atom": 3.15, "band_gap_eV": 0.7, "gap_is_direct": true, "least_direct_gap_eV": 0.7, "density_g_per_cm3": 5.11, "volume_Å3_per_atom": 26.32, "magnetic_order": "none", "dimensions_of_bonding": 3, "is_polar": false, "nearest_neighbours_Å": {"P–Se": 2.22, "Ag–Se": 2.57, "Rb–Se": 3.4}, "neighbours": {"Rb": "8 Se (4 at 3.40 and 4 at 3.49 Å) [RbSe₈ triangular dodecahedron]", "Ag": "4 Se (2 at 2.57 and 2 at 2.97 Å, the nearest two 165° apart) and 1 Ag at 3.15 Å [AgSe₄, with angles of 91, 96, 124 and 165°]", "P": "4 Se at 2.22 Å", "Se": "1 P at 2.22 Å, 2 Ag at 2.57 and 2.97 Å and 2 Rb at 3.40 and 3.49 Å"}, "shortest_distances_of_other_pairs_Å": {"Rb–Ag": 3.96}, "lowest_mixture_of_other_formulas": [{"formula": "RbAgPSe3", "space_group": "P2_1/c", "share_of_atoms": 0.75, "formation_energy_eV_per_atom": -0.593, "structure_is_by_analogy": true}, {"formula": "AgSe2", "space_group": "Pa-3", "share_of_atoms": 0.125, "formation_energy_eV_per_atom": -0.088, "structure_is_by_analogy": true}, {"formula": "Ag2Se", "space_group": "P2_12_12_1", "share_of_atoms": 0.125, "formation_energy_eV_per_atom": -0.125, "structure_is_from": "the Materials Project"}], "energy_above_that_mixture_meV_per_atom": 13}, "notes_on_the_results": {"notes": ["Through its 4 Se, Ag shares corners with 4 Ag (Ag–Se–Ag 134°) and 4 P. Through its 4 Se, P shares corners with 8 Ag. That count leaves out Rb.", "No moments survive from a start with parallel spins.", "The band gap is direct, at the zone-boundary point k = (0, 0, 1). Here k is in the reciprocal axes of the conventional cell."], "on_the_method": {"known_error": "On compounds with a large volume per atom in our tests, it missed measured formation enthalpies by 0.06 eV per atom and volumes by 1.7% on average. Its competing phases and elements may have used any of our builds. Put on one zero, their energies agreed within 0.13 meV per atom in nine of ten, but about one magnetic run in fifty ended in another state."}}, "run_times": {"relaxation_and_ground_state": ["The learned potential PET-MAD, first guess at the structure, which DFT may not use (8 atoms): 10 s on 4 vCPUs (AMD EPYC).", "r²SCAN+rVV10 single point, 2 runs (8 atoms): 12 s (45 k-points, spin-polarised) and 37 s (192 k-points) on 4 vCPUs (Intel Xeon).", "r²SCAN+rVV10 relaxation (8 atoms, 45 k-points, 7 steps): 35 s on 4 vCPUs (Intel Xeon).", "r²SCAN+rVV10 single point with band energies (8 atoms, 108 k-points, bands at 95 k-points): 13 s on 16 vCPUs (Intel Xeon).", "r²SCAN+rVV10 single point with band energies (8 atoms, 108 k-points, bands at 4 k-points): 18 s on 4 vCPUs (Intel Xeon).", "Together these used 11 vCPU-minutes."]}}